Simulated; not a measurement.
{"property": "XPS core-level shifts at a defect", "host": "monoclinic HfO₂", "formula": "HfO2", "space_group": "P2_1/c", "defect": "Pd on a site of Hf", "symbol": "Pd_Hf(0)", "charge": 0, "series": ["Core-level shifts of Pd in monoclinic HfO₂", "Core-level shifts of the host's atoms around a guest on a site of Hf in monoclinic HfO₂"], "method": "Every value is calculated by DFT, and not measured, in the plane-wave PAW program VASP 6.6.1. The cell has 144 sites, on a lattice from r²SCAN in our DFT code, with one mean-value k-point, a cutoff of 410 eV and the PAW files Hf_sv_GW, O and Pd. The start is the lowest state of this charge in an earlier search of many sites, shapes and spins, in r²SCAN and HSE06. Its relaxation is in the meta-GGA r²SCAN, as a closed shell. That state's bonds, charges and core levels are used to choose at most three atoms, within 5.5 Å of the defect. On that structure, r²SCAN, the screened hybrid HSE06 and the GGA PBEsol give each one's binding energy as the difference of two total energies (ΔSCF), without and with a whole core hole. Its electron leaves the cell, the valence electrons relax, and the atoms and the other core electrons are held. The hole has no spin, and there is no spin–orbit coupling. Such an energy holds a constant of the PAW file, so only its shift is given, from a reference in the same supercell. Our own code aligns each cell with the perfect one by its far atoms' core levels, and takes out the potential of a charged defect's images, as Kumagai and Oba's point charges (Phys. Rev. B 89, 195205) in the crystal's calculated static permittivity. Bader charges are from critic2, with the smooth valence density summed in the whole density's basins, so they can differ from all-electron ones. The warm-ups start from neutral atoms' density, which in a charged cell draws a harmless warning from VASP's mixer (BRMIX).", "definitions": "A positive shift is to a higher binding energy. It's that between two peaks of one sample, with one Fermi level, in the limit of few defects. A defect that moves the Fermi level also moves all the peaks together, which isn't counted. A charged defect's own potential is counted, with no screening by free carriers or by a nearby defect of the other sign. The initial-state part is from the Kohn–Sham core level in the ground state, and the screening part is the rest, which is negative where the electrons screen the hole better than at the reference. The final state is the one that an SCF with a closed shell reached, and there are no satellites, widths or intensities. Few atoms lie beside a dilute defect, so a shift doesn't show that its peak could be seen. A small v is a vacancy.", "lab_check": "This method missed its lab check, whose mark was a mean miss of 25%. On 36 shifts of a host's atom with one or two known bonds changed, r²SCAN's mean miss was 0.63 eV, or 56% of the measured shifts' mean size (59% in HSE06 and 52% in PBEsol). Of the 34 that were measured at 0.3 eV or more, it gave 33 the right sign and 1 almost no shift, but it gave the smaller shift of Si–H in silicon the wrong sign. All are lines of O, C, Si, Ge or As, so no metal's line was checked, and none was measured at a lone defect in a bulk crystal. They are of the same bond at a surface, at an interface or in a film, where its strain, screening and charge differ. Our shift was too large in 13 of the 14 where our defect was charged (mostly O–H), and too small in 15 of the 22 where it was neutral. On 6 shifts between two forms of a guest, mostly in heavily doped or implanted samples, r²SCAN's mean miss was 2.55 eV (89%), with every sign right. Most of that miss is from two shifts in SiO₂ between forms of opposite charge, which it made about 2.5 times too large.", "known_error": "In our tests in r²SCAN, a cell about twice as large moved 35 shifts at 16 charged defects by a mean 0.02 eV (1.5% of their mean size) and at most 0.08, and 12 shifts at 6 neutral ones by a mean 0.04 eV (6%) and at most 0.15, at a deep defect in silicon. A cutoff of 600 eV with harder PAW files for the light elements moved 20 shifts by a mean 0.01 eV (0.7%). Like atoms' core levels in the perfect cells differ by up to 0.04 eV, and mostly by under 0.01, so a shift of under 0.1 eV means little. Searching 47 defects again, with three times the random moves, found a state that was over 0.1 eV lower at 5 of their 154 stable charges (3%), all in oxides.", "lines": [{"line": "Pd 3d", "atom": "Pd1", "which": "the defect's own Pd", "neighbours_in_r²SCAN": "6 O at 1.96 to 2.16 Å", "Bader_charge_in_r²SCAN_e": 1.45, "against": "the line of Pd_Hf(-2) in the same crystal", "note": "With the hole the lowest empty level lies only 0.19 eV in r²SCAN and 0.18 eV in PBEsol above the highest filled one, at this k-point. So some charge may have fallen towards that hole, or another final state may lie close by, and this shift is less sure.", "shift_eV": {"r²SCAN": 3.19, "HSE06": 3.5, "PBEsol": 2.94}, "agreement_between_methods": "The three methods agree on the sign. They span 0.56 eV, or 17% of their mean size.", "parts_in_r²SCAN_eV": {"initial_state": 4.01, "screening": -0.82}, "alignment_and_images_included_in_r²SCAN_eV": 0.37, "reference_sites_in_r²SCAN": [{"neighbours": "4 O at 1.97 to 2.05 Å", "Bader_charge_e": 0.89}]}, {"line": "O 1s", "atom": "O3", "which": "the O whose bonds the defect changes most, or one of several such, which is on or near a site of its own, 2.0 Å from the nearest part of the defect", "neighbours_in_r²SCAN": "1 Pd at 1.96 Å and 2 Hf at 2.07 to 2.10 Å", "Bader_charge_in_r²SCAN_e": -1.06, "against": "the line of O on the same kind of site in the perfect crystal", "shift_eV": {"r²SCAN": 0.45, "HSE06": 0.53, "PBEsol": 0.44}, "shift_from_the_mean_line_of_all_its_sites_eV": {"r²SCAN": 0.21, "HSE06": 0.27, "PBEsol": 0.21}, "agreement_between_methods": "The three methods agree on the sign. They span 0.09 eV, or 19% of their mean size.", "parts_in_r²SCAN_eV": {"initial_state": 1.05, "screening": -0.6}, "alignment_and_images_included_in_r²SCAN_eV": -0.04, "reference_sites_in_r²SCAN": [{"share": 0.5, "neighbours": "4 Hf at 2.14 to 2.25 Å", "Bader_charge_e": -1.35, "shift_from_the_mean_eV": 0.24}, {"is_this_atom's": true, "share": 0.5, "neighbours": "3 Hf at 2.04 to 2.14 Å", "Bader_charge_e": -1.29, "shift_from_the_mean_eV": -0.24}]}, {"line": "O 1s", "atom": "O8", "which": "of the O at and around the defect, the one with the largest negative initial-state shift, which is on or near a site of its own, 2.8 Å from the nearest part of the defect", "neighbours_in_r²SCAN": "3 Hf at 2.06 to 2.11 Å", "Bader_charge_in_r²SCAN_e": -1.29, "against": "the line of O on the same kind of site in the perfect crystal", "shift_eV": {"r²SCAN": -0.72, "HSE06": -0.75, "PBEsol": -0.7}, "shift_from_the_mean_line_of_all_its_sites_eV": {"r²SCAN": -0.48, "HSE06": -0.49, "PBEsol": -0.46}, "agreement_between_methods": "The three methods agree on the sign. They span 0.05 eV, or 7% of their mean size.", "parts_in_r²SCAN_eV": {"initial_state": -0.72, "screening": 0.0}, "alignment_and_images_included_in_r²SCAN_eV": -0.04, "reference_sites_in_r²SCAN": [{"is_this_atom's": true, "share": 0.5, "neighbours": "4 Hf at 2.14 to 2.25 Å", "Bader_charge_e": -1.35, "shift_from_the_mean_eV": 0.24}, {"share": 0.5, "neighbours": "3 Hf at 2.04 to 2.14 Å", "Bader_charge_e": -1.29, "shift_from_the_mean_eV": -0.24}]}], "structure_in_r²SCAN": {"shape": "One Pd lies on a 7-fold site of Hf, with 6 O at 1.96 to 2.16 Å.", "largest_force_eV_per_Å": 0.04, "triplet_above_the_closed_shell_at_this_structure_and_k_point_eV": 1.78, "nearest_and_most_shifted_atoms": {"columns": "atom, x, y and z (Å from the defect's middle), Bader charge (e), and initial-state shift (eV; Hf 4f, O 1s and Pd 3d) from its own site in the perfect crystal, or for one of the defect's own atoms from its reference", "rows": ["Pd1 0.000 0.000 0.000 +1.45 +4.01", "O2 -1.697 -0.972 -0.051 -1.08 +0.75", "O3 -0.694 0.788 -1.656 -1.06 +1.05", "O4 -0.999 1.519 0.931 -1.12 +0.46", "O5 1.098 -1.430 -0.962 -1.19 +0.63", "O6 1.619 1.177 -0.678 -1.21 +0.35", "O7 0.744 -1.223 1.618 -1.22 +0.18", "O8 1.393 1.328 2.069 -1.29 -0.72", "Hf9 -2.437 -0.341 -1.955 +2.64 +0.04", "Hf10 0.539 2.301 -2.350 +2.65 +0.10", "Hf11 2.739 -0.311 -1.926 +2.65 +0.05", "Hf12 2.283 -2.430 0.691 +2.65 -0.03", "O13 -1.202 -1.800 -2.663 -1.30 +0.02", "Hf14 2.288 2.674 0.716 +2.66 -0.12", "O15 3.487 -0.982 -0.065 -1.29 +0.03", "Hf16 -0.293 2.218 2.850 +2.64 -0.21", "Hf17 1.875 -0.265 3.277 +2.65 -0.23"]}, "references": {"Pd_Hf(-2)": "One Pd lies 0.78 Å from a 7-fold site of Hf, with 4 O at 1.97 to 2.05 Å."}, "primitive_cell_Å": ["5.1136 0.0000 -0.0068", "0.0000 5.1816 0.0000", "-0.8647 0.0000 5.2237"], "supercell_matrix": [[-1, 2, -1], [1, 2, 1], [2, -1, -1]], "nearest_image_Å": 12.4}, "run_times": ["r²SCAN relaxation in VASP, with core levels and a triplet's single point, 2 runs (144 atoms): 865 to 1,366 s each on 16 vCPUs (AMD EPYC).", "r²SCAN relaxation of the perfect cell in VASP, with core levels and Bader charges (144 atoms): 341 s on 16 vCPUs (AMD EPYC).", "r²SCAN single point in VASP, and its Bader charges in critic2, 3 runs (144 atoms): 274 to 525 s each on 16 vCPUs (AMD EPYC).", "r²SCAN single points without a core hole and with each, in VASP, from a semilocal warm-up, 3 runs (144 atoms): 404 to 1,962 s each on 16 vCPUs (AMD EPYC, Intel Xeon).", "HSE06 single point without a core hole, in VASP, from a semilocal warm-up, 3 runs (144 atoms): 1,096 to 1,698 s each on 16 vCPUs (AMD EPYC, Intel Xeon).", "HSE06 single point with a core hole, in VASP, from a semilocal warm-up, 6 runs (144 atoms): 1,254 to 2,142 s each on 16 vCPUs (AMD EPYC, Intel Xeon).", "PBEsol single points without a core hole and with each, in VASP, from a semilocal warm-up, 3 runs (144 atoms): 339 to 986 s each on 16 vCPUs (AMD EPYC, Intel Xeon).", "PBEsol single point without a core hole, in VASP, from a semilocal warm-up (144 atoms): 222 s on 16 vCPUs (AMD EPYC)."]}